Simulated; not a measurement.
{"formula": "AgBiGe2O6", "space_group": "C2/c", "property": "band gap", "method": {"name": "HSE06, without phonons or spin–orbit coupling, but for the values that name the coupling", "program": "dft", "known_error": "In our tests on 56 compounds of Tl, Pb or Bi, HSE06 without spin–orbit coupling missed the measured gap by 0.5 eV on average, and was usually too wide."}, "notes": ["HSE06's band edges were sought on its k-mesh, at points where the ground state's bands lie at or near their edges, and where its own levels pointed to a narrower gap. So a place that symmetry doesn't fix is usually taken from those bands, and is only rough.", "The change that spin–orbit coupling makes to the gap is from HSE06 made self-consistent with it.", "In our tests on 16 gaps under 4 eV, HSE06 with the coupling was 0.2 eV narrower than measured on average, and it can be 1 eV narrower in an ionic crystal.", "Coordinates of k are in the reciprocal axes of the conventional cell."], "values": {"band_gap_eV": 3.79, "gap_type": "indirect", "valence_top_at": "Γ", "conduction_bottom_at": "near k = (0.63, 0, −0.05)", "least_direct_gap_eV": 3.9, "least_direct_gap_at": "near k = (0.63, 0, −0.05)", "band_gap_with_spin_orbit_eV": 3.4, "least_direct_gap_with_spin_orbit_eV": 3.56}, "structure": {"cell": {"a": 10.619, "b": 10.027, "c": 5.637, "beta": 106.53}, "sites": [["Ag", "4e", 0, 0.1983, 0.25], ["Bi", "4e", 0, 0.6199, 0.25], ["Ge", "8f", 0.2042, 0.0792, 0.7424], ["O", "8f", 0.1245, 0.4302, 0.1581], ["O", "8f", 0.1372, 0.2335, 0.6386], ["O", "8f", 0.1418, 0.0345, 0.9934]], "relaxed_in": "r²SCAN", "starting_structure": "a calculated one from the Alexandria database"}, "ground_state": {"method": "r²SCAN", "program": "dft", "energy_above_hull_meV_per_atom": 61, "band_gap_eV": 2.82, "band_gap_with_spin_orbit_eV": 2.49, "magnetic_order": "none"}, "run_times": {"this_property": ["HSE06 single point with band energies, 2 runs (20 atoms): 21 s (12 k-points, bands at 2 k-points) and 63 s (36 k-points, bands at 6 k-points) on 16 vCPUs (AMD EPYC).", "HSE06+SOC single point with band energies (20 atoms, 12 k-points, bands at 2 k-points): 1.7 min on 32 vCPUs (AMD EPYC).", "Together these used 77 vCPU-minutes."]}}